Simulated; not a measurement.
{"formula": "CsP3O8", "space_group": "P-3", "property": "band gap", "method": {"name": "HSE06, without phonons or spin–orbit coupling, but for the values that name the coupling", "program": "dft"}, "structure": {"cell": {"a": 4.552, "c": 9.261}, "sites": [["Cs", "1a", 0, 0, 0], ["P", "1b", 0, 0, 0.5], ["P", "2d", "1/3", "2/3", 0.3324], ["O", "2d", "1/3", "2/3", 0.1728], ["O", "6g", 0.0472, 0.3218, 0.3929]], "relaxed_in": "r²SCAN", "starting_structure": "a calculated one from the Open Quantum Materials Database"}, "values": {"band_gap_eV": 7.18, "gap_type": "indirect", "valence_top_at": "A", "conduction_bottom_at": "Γ", "least_direct_gap_eV": 7.3, "least_direct_gap_at": "Γ", "band_gap_with_spin_orbit_eV": 7.16}, "ground_state": {"method": "r²SCAN", "program": "dft", "energy_above_hull_meV_per_atom": 10, "band_gap_eV": 5.99, "magnetic_order": "none"}, "notes_on_the_results": {"notes": ["The gap with spin–orbit coupling is HSE06's, less the 0.02 eV that the coupling takes from the gap in r²SCAN on this structure."], "on_the_method": {"known_error": "In our tests on 19 crystals other than halides to which it gave over 6 eV, HSE06 missed the measured gap, mostly an edge of absorption, by 0.65 eV on average, and was usually too narrow."}}, "run_times": {"this_property": ["HSE06 single point (12 atoms, 32 k-points): 7 s on 16 vCPUs (AMD EPYC).", "r²SCAN+SOC single point with band energies (12 atoms, 75 k-points, with a search for the band edges over many further k-points): 9 s on 16 vCPUs (Intel Xeon).", "Together these used 4.3 vCPU-minutes.", "Of these, the runs added for a study of the band edges with spin–orbit coupling (methods run: r²SCAN+SOC) used 2.4 vCPU-minutes.", "A calculation may also rest on runs that weren't added for it."]}}